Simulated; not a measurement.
{"formula": "Fe2Rh9Zn", "space_group": "P4/mmm", "property": "magnetic ground state among collinear orders", "method": {"name": "r²SCAN", "program": "dft", "known_error": "On metals of V to Ni other than oxides and halides in our tests, it told rightly whether a magnet has a net moment or is an antiferromagnet in 82 of 96, made strong magnets' net moments 14% too large on average, and gave moments to 13 of 22 that have no magnetic order. Its competing phases and elements may have used any of our builds. Put on one zero, their energies agreed within 0.13 meV per atom in nine of ten, but about one magnetic run in fifty ended in another state."}, "notes": ["The moments are spins alone, and a site's is that within a sphere whose radius is about 0.4 of its atom's shortest bond.", "A label such as Rh3 counts that element's sites, in the structure's order.", "r²SCAN puts the magnetic metals Cr, Fe and Co too low in energy beside many of their compounds, so one that has been made can seem unstable, most of all where that element is among its competing phases.", "Plain r²SCAN's moments in the antiferromagnetic metals that we tested were about right where the measured ones are large, but 1 to 2 μB too high where those are about 2 μB or less. Plain r²SCAN also gives moments, small or large, to many metals that have no magnetic order."], "caution": "Some of these results are doubtful; see the notes after them.", "values": {"magnetic_order": "antiferromagnetic", "kind_of_order_is_decided_in_this_method": true, "net_moment_μB_per_formula_unit": 0.0, "site_moments_μB": {"Fe": [3.35, -3.35], "Rh3": [0.27, -0.27], "Rh4": [0.31, -0.31]}, "list_of_orders": [{"order": "the ground state's order (spins opposed in none of the Fe–Fe pairs at 3.78 Å, all at 3.82 Å and all at 7.56 Å)", "energy_meV_per_magnetic_atom": -13.3}, {"order": "spins opposed in none of the Fe–Fe pairs at 3.78 Å, none at 3.82 Å and all at 7.56 Å", "energy_meV_per_magnetic_atom": -7.4}, {"order": "spins opposed in none of the Fe–Fe pairs at 3.78 Å, all at 3.82 Å and none at 7.56 Å", "energy_meV_per_magnetic_atom": -0.1}, {"order": "parallel spins", "energy_meV_per_magnetic_atom": 0}, {"order": "spins opposed in all of the Fe–Fe pairs at 3.78 Å, none at 3.82 Å and all at 7.56 Å", "energy_meV_per_magnetic_atom": 105}]}, "structure": {"cell": {"a": 3.781, "c": 11.356}, "sites": [["Fe", "2g", 0, 0, 0.3317], ["Rh", "1c", 0.5, 0.5, 0], ["Rh", "2e", 0, 0.5, 0.5], ["Rh", "2h", 0.5, 0.5, 0.3355], ["Rh", "4i", 0, 0.5, 0.1694], ["Zn", "1a", 0, 0, 0]], "relaxed_in": "r²SCAN", "starting_structure": "a calculated one from the Alexandria database"}, "ground_state": {"method": "r²SCAN", "program": "dft", "energy_above_hull_meV_per_atom": 61}, "notes_on_the_results": {"notes": ["By their coarse meshes of k-points, the list's energies can be several meV off.", "Spins are parallel out to 3.78 Å, and opposed in all of the Fe–Fe pairs at 3.82 Å and in none at 5.35 Å. The spins form alternating (001) layers, 3.8 to 7.5 Å apart.", "This is the lowest state found from 14 collinear starts. The list's distances and energies, per Fe, are from rougher runs with fewer k-points, on the structure relaxed from parallel spins. With the two compared states relaxed and with the full k-points, this state lies 12.3 meV per Fe below parallel spins. The list leaves out further states, from +2.4 up."]}}